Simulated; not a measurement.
{"formula": "V2MoPt", "space_group": "P4/mmm", "property": "plasma frequency and Fermi velocity", "method": {"name": "r²SCAN", "program": "The DFT code and BoltzTraP2 26.3.1", "known_error": "In our tests on 28 metals, its plasma frequencies missed the measured ones by 13% in the median and were mostly too high, most of all in the magnets Fe and FeSn, at 1.7 and 2.6 times the measured."}, "notes": ["BoltzTraP2 interpolated the bands from 315 irreducible k-points. The sums over the Fermi surface are at 300 K, without spin–orbit coupling. The plasma frequency is Drude's, unscreened. All electrons are taken to have one mean free path λ, which isn't calculated. Correlations that make electrons heavier are left out.", "These are the figures of the magnetic order that is given, and can change much with that order.", "The remaining notes are on the crystal's structure and ground state.", "r²SCAN can give a metal moments that are too large, or that the real one lacks, and can choose the wrong order."], "structure": {"cell": {"a": 4.247, "c": 3.208}, "sites": [["V", "2e", 0, 0.5, 0.5], ["Mo", "1a", 0, 0, 0], ["Pt", "1c", 0.5, 0.5, 0]], "relaxed_in": "r²SCAN", "starting_structure": "a calculated one from the Alexandria database"}, "values": {"plasma_frequency_eV": 4.72, "rms_fermi_velocity_1e5_m_per_s": 3.78, "resistivity_times_mean_free_path_1e-16_ohm_m2": 9.55, "lowest_plasma_frequency_eV": 4.28, "highest_plasma_frequency_eV": 5.5, "resistivity_times_mean_free_path_along_best_axis_1e-16_ohm_m2": 7.43, "resistivity_times_mean_free_path_along_worst_axis_1e-16_ohm_m2": 11.1, "spin_polarisation_of_current_percent": -2}, "ground_state": {"method": "r²SCAN", "program": "dft", "energy_above_hull_meV_per_atom": 88, "magnetic_order": "ferrimagnetic"}, "notes_on_the_results": {"notes": ["The plasma frequency is 4.28 eV in the ab plane and 5.50 along c, with a root mean square of 4.72.", "The resistivity times λ is 11.1 × 10⁻¹⁶ Ω m² in the ab plane and 7.43 along c, with a harmonic mean of 9.55.", "The mean plasma frequency is 3.31 eV for the majority spin and 3.37 eV for the minority spin, which add in squares. In these sums the two spins have 0.70 and 0.17 states per eV and atom, with root-mean-square velocities of 2.95 and 6.10 × 10⁵ m/s. With one relaxation time, the current's spin polarisation is 2%, in favour of the minority spin."]}, "run_times": {"this_property": ["r²SCAN single point with band energies (4 atoms, 3,388 k-points, bands at 135 k-points, spin-polarised): 20 s on 4 vCPUs (AMD EPYC).", "r²SCAN single point with band energies, 2 runs (4 atoms, 3,388 k-points, spin-polarised): 13 s (bands at 320 k-points) and 14 s (bands at 315 k-points) on 16 vCPUs.", "BoltzTraP2, band interpolation and Boltzmann transport, 2 runs (4 atoms): 12 s (12 bands, 135 irreducible k-points) and 12 s (13 bands, 315 irreducible k-points) on 4 vCPUs (AMD EPYC).", "Together these used 10 vCPU-minutes."]}}